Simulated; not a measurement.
{"film": "amorphous In–Ga–Zn oxide (In:Ga:Zn = 1:4:1)", "defect": "one added H", "method": "Plane-wave PAW DFT in VASP 6.6.1, with the potentials In_d, Ga_d_GW, Zn, O and H, at 450 eV, in a periodic amorphous cell of about 72 metal atoms, made self-consistent at the one k-point (¼, ¼, ¼). Each run begins with a rough one in PBEsol, which in a charged cell gives a BRMIX warning, as it starts from neutral atoms. Every run is a single point at a structure that r²SCAN relaxed in our DFT code, in a cell that a learned potential had quenched. A defect's structure is a minimum from a search about one site. It needn't be the lowest there, nor its charge the stable one. The cell has one defect for about 100 O, and a uniform background cancels any charge. Its O are matched to the perfect film's by the least movement, which also names any vacant site, and a distance from the defect is from the nearest of that site and its H. r²SCAN and LAK are meta-GGAs, and HSE06 is a screened hybrid. A shift is a core electron's binding energy, as XPS sees it, less its element's mean in the perfect cell. An initial-state shift has no hole, and is that of the depth of r²SCAN's 1s level, for the metals too. A shift with the hole comes from the cost in total energy of taking an electron from one atom's O 1s, In 3d, Ga 2p or Zn 2p shell and out of the cell, while the valence electrons relax, without spin, and the atoms and the other core electrons are held. That cost less the 1s level's depth is set against its mean over eight O, or two atoms of that metal, drawn at random from the perfect cell, and the difference is added to the initial-state shift. A defect's cell is aligned with the perfect one on the levels of the half of the atoms that lie furthest from the defect. The atoms described are any hydroxyl's O, the nearest metal to any H on metal and, where electrons are trapped, the nearby metal or pair of metals whose spheres gain most s electrons in r²SCAN. Beside an H, those must also match the metals that hold the electrons in our DFT code. If that leaves no O or no metal, the most changed one is added, which is that within 4 Å whose 1s level the defect moves most, up or down. In, Ga and Zn count as bonded to O within 2.65, 2.35 and 2.5 Å, and to H within 2.45, 2.2 and 2.25, and H to O within 1.3.", "film's_making": "The film is modelled by 8 cubic, periodic and stoichiometric cells of 174 atoms, with no surface and no hydrogen of their own. A learned potential cooled each from a melt, at 10 K/ps from 1,900 to 700 K, at no pressure. r²SCAN relaxed the cells to zero pressure, though a cube keeps a shear stress of about 1 GPa, and aged them: it put a vacancy (neutral, and +2) or a proton at each O, or a hydride beside each metal atom, relaxed, undid that and relaxed again, and kept any form that was over 0.04 eV lower with no O–O or metal–metal bond. A wider search can still find lower ones. A sputtered or ALD film isn't made so, and its structure may differ.", "known_errors": "An initial-state shift can have the wrong sign beside a defect: in our first 450 or so defects, r²SCAN's hole added 0.4 to 1.0 eV at a hydroxyl, and took 0.3 to 1.0 eV from a metal with trapped electrons, 0.2 ± 0.1 from a hydride's metal and 0.1 ± 0.2 from an O beside a vacancy. Beside a charged defect that was alone, with no free carriers, the shifts would be roughly 0.2 eV higher for each positive charge and lower for each negative one, which can be 100% of them, and that isn't added. The few drawn atoms leave the zero of the shifts with a hole unsure by about 0.04 eV, or 8% of a shift of 0.5 eV. In five defects' cells, a cutoff of 600 eV or four k-points moved r²SCAN's shifts by at most 0.01 eV, or 2% of their mean size. Between gases, such shifts were within about 5% of those of PySCF with all electrons, though each metal had only two or three gases. No larger cell was tried, and no second code has repeated a film.", "lab_check": "Against hydroxyls' measured O 1s shifts in eight crystalline hydroxides and oxyhydroxides, r²SCAN's were 14% (0.16 eV) off on average, mostly too small, which passes our bar of 25%. LAK's and HSE06's were 12% off. In amorphous InGaZnO₄, ZnGa₂O₄ and ZnAl₂O₄, seven separations of O 1s from a metal's line, less the same in that metal's own oxide, were 92% (0.23 eV) off in r²SCAN, which misses that bar, though the sources themselves scatter by 0.1 to 0.3 eV. The shifts of metal–metal bonds in GaSe and InSe had the right sign and were 33% too small, but are too few for a test. No shift at a vacancy or a hydride was checked.", "series": "XPS shifts: added H atoms in amorphous In–Ga–Zn oxide (In:Ga:Zn = 1:4:1)", "cell": {"name": "cell 1, site 158", "atoms_with_no_defect": "In12 Ga48 Zn12 O102", "side_Å": 12.91, "film's_density_g/cm³": 5.53}, "charge": "−1", "hydrogen_is": "a hydroxyl", "atoms_within_4_Å_of_the_defect_or_described_below,_by_their_numbers_in_this_cell,_xyz_in_Å": "H 174: 0.00 0.00 0.00; O 96: 0.78 -0.53 0.24; O 158: -0.62 2.24 -0.28; O 173: -0.03 -0.40 -2.31; Ga 13: 1.47 -1.18 -1.43; Ga 51: 1.88 0.40 1.66; O 83: 0.18 0.69 2.53; Ga 25: 1.16 2.60 -0.69; O 146: 2.19 2.00 0.72; O 163: 2.38 0.51 -1.90; In 1: -1.17 2.15 1.90; O 115: -2.76 1.21 0.85; O 76: 0.10 -3.02 -0.83; Ga 58: -1.10 -3.01 0.59; O 106: -0.90 -2.20 2.24; Ga 55: -2.27 2.09 -1.14; O 110: -2.75 0.40 -1.80; Ga 16: 0.89 0.95 -3.19; Ga 49: -1.71 -0.39 -3.22; O 74: -2.80 -2.40 0.20; In 7: -3.68 -0.46 -0.12; O 94: 2.90 -2.32 -0.79; O 141: 1.03 2.74 -2.56; In 0: 3.70 -1.53 1.40", "about_this_form": ["Its H is bonded as at charge +1, and metals nearby trap the two further electrons. Except in Ga-rich films with no In, such forms nearly always lie over their site's form at +1 in HSE06, even with the Fermi level at the conduction edge."], "atoms": [{"line": "O 1s of atom 96", "is": "a hydroxyl's O", "neighbours_(and_how_many_O_each_metal_has)": "Ga at 1.92 Å (5 O), Ga at 2.02 Å (4 O); H at 0.969 Å", "from_the_defect_Å": 0.97, "in_the_perfect_film": "Ga at 1.81 Å (4 O), Ga at 2.01 Å (6 O), In at 2.10 Å (6 O)", "moved_from_there_Å": 1.17, "initial-state_shift_in_r²SCAN_eV": -0.05, "of_which_the_change_from_the_perfect_film_eV": 0.18, "shift_with_the_hole_eV": {"r²SCAN": 0.54, "LAK": 0.61, "HSE06": 0.49}}, {"line": "In 3d of atom 0", "is": "a metal with a share of the trapped electrons", "neighbours": "O at 2.11, 2.23, 2.27 and 2.46 Å; nearest metal Ga at 2.66 Å", "from_the_defect_Å": 4.24, "in_the_perfect_film": "O at 2.10, 2.13, 2.17, 2.21, 2.21 and 2.34 Å; nearest metal Zn at 3.06 Å", "moved_from_there_Å": 0.4, "s_electrons_gained_in_r²SCAN": 0.19, "initial-state_shift_in_r²SCAN_eV": -0.22, "of_which_the_change_from_the_perfect_film_eV": -0.17, "shift_with_the_hole_eV": {"r²SCAN": -0.76, "LAK": -0.72, "HSE06": -0.86}}], "other_atoms_within_4_Å": {"columns": "the atom (and its neighbours), its distance from the defect in Å, its initial-state shift in r²SCAN, and the change in that from the perfect film, in eV", "rows": ["O 158 (InGa2) 2.34 -0.03 0.10", "O 173 (Ga3) 2.35 -0.82 -0.06", "Ga 13 (5 O, was 6 O) 2.36 -0.55 -0.32", "Ga 51 (4 O) 2.54 -0.39 -0.08", "O 83 (InGa2) 2.63 -0.32 -0.32", "Ga 25 (4 O) 2.93 0.26 0.05", "O 146 (Ga2Zn) 3.05 -0.21 -0.22", "O 163 (Ga3) 3.08 -0.43 0.11", "In 1 (6 O) 3.10 -0.15 0.13", "O 115 (In2Ga2) 3.13 -0.22 0.03", "O 76 (InGa2, was InGa3) 3.14 0.41 -0.25", "Ga 58 (4 O) 3.26 0.16 -0.02", "O 106 (Ga3) 3.26 0.42 -0.04", "Ga 55 (5 O) 3.29 0.19 0.22", "O 110 (InGa2) 3.31 -0.07 0.20", "Ga 16 (5 O) 3.45 -0.45 -0.03", "Ga 49 (5 O) 3.67 -0.47 -0.09", "O 74 (InGa2) 3.69 0.26 -0.01", "In 7 (5 O, was 6 O) 3.71 0.25 0.13", "O 94 (In2Ga2) 3.79 -0.28 -0.20", "O 141 (Ga3) 3.89 0.45 -0.08"]}, "initial-state_shifts_in_r²SCAN_of_the_cell's_101_O_other_than_a_hydroxyl's": {"mean_change_from_the_perfect_film_of_the_12_within_4_Å_eV": -0.06, "greatest_eV": {"here": 1.31, "at_the_same_sites_in_the_perfect_film": 1.32}, "number_over_+0.8_eV": {"here": 2, "at_the_same_sites_in_the_perfect_film": 2}}, "rough_addition_to_the_shifts_beside_the_defect_if_it_were_alone,_with_no_background_or_free_carriers,_as_a_point_charge_in_the_film's_calculated_static_permittivity_eV": -0.22, "mean_seconds_for_one_hole_on_16_vCPUs,_with_the_last_two_starting_from_r²SCAN's_orbitals": {"the start in PBEsol": 318, "r²SCAN": 474, "LAK": 496, "HSE06": 2640}, "run_times": ["r²SCAN ground state, with core levels and field gradients, in VASP, 2 runs (174 to 175 atoms): 453 to 936 s each on 16 vCPUs (AMD EPYC).", "single points with a core hole in r²SCAN, then LAK, then HSE06, in VASP, 2 runs (175 atoms): 3,268 to 4,592 s each on 16 vCPUs (AMD EPYC, Intel Xeon).", "LAK ground state, with core levels and field gradients, in VASP (175 atoms): 949 s on 16 vCPUs (AMD EPYC).", "HSE06 ground state, with core levels and field gradients, in VASP (175 atoms): 4,275 s on 16 vCPUs (Intel Xeon)."]}